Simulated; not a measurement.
{"formula": "CuZnSb2", "space_group": "P-3m1", "property": "Bader charges", "method": {"name": "r²SCAN, with Bader's analysis of the density", "program": "our DFT code", "known_error": "In our tests on over 100 crystals, our DFT code's and VASP's mean charges of an element differed by 0.01 e in the median, and by about 0.3 e at most, in perchlorates, where our DFT code's match a calculation with all the electrons."}, "notes": ["A Bader charge is not an oxidation state: in a salt it's usually smaller, and in an alloy it also counts how the atoms share the space.", "Our own script averages the atoms' charges, and gives any maximum of the density on a bond between two like atoms of a non-metal or metalloid to those atoms.", "Electrons between the atoms, as in an electride, count as an atom's unless the density has a maximum there.", "The values leave out spin–orbit coupling."], "values": {"mean_charges_e": {"Cu": -0.04, "Zn": 0.24, "Sb": -0.1}, "mean_basin_volumes_Å3": {"Cu": 14.0, "Zn": 14.8, "Sb": 27.1}}, "structure": {"cell": {"a": 4.294, "c": 5.189}, "sites": [["Cu", "1a", 0, 0, 0], ["Zn", "1b", 0, 0, 0.5], ["Sb", "2d", "1/3", "2/3", 0.2319]], "relaxed_in": "r²SCAN", "starting_structure": "a calculated one from the Alexandria database"}, "ground_state": {"method": "r²SCAN", "program": "our DFT code", "energy_above_hull_meV_per_atom": 139, "magnetic_order": "none"}, "run_times": {"this_property": ["Our DFT code, r²SCAN single point with Bader charges (4 atoms, 3,159 k-points): 27 s on 4 vCPUs (AMD EPYC)."]}}